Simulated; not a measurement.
{"formula": "Ba2Cu(OH)6", "space_group": "P2_1/c", "property": "infrared spectrum", "method": {"name": "r²SCAN, from the harmonic vibrations at Γ and the Born charges, with those charges from Berry phases, and with the electronic permittivity in HSE06", "program": "dft", "known_error": "In our tests of r²SCAN on 200 measured infrared and Raman lines of 41 crystals, half of the frequencies were within 1.6% and nine in ten within 7%, soft ones worst, but no intensity was compared with a measurement; none of those tests was on a magnet."}, "notes": ["In our tests HSE06's electronic permittivity was 5% below the measured one in MnO, and 7 to 25% below PBEsol+U's in four oxides.", "By symmetry, the optical modes are 21Ag + 21Bg, seen in Raman spectra alone; and 23Au + 22Bu, seen in infrared spectra alone.", "Only a few kinds of bond are examined in naming a mode's motion, so it may also stretch others.", "The lines are at their harmonic, transverse frequencies. Stability away from Γ wasn't calculated. Intensities are areas, averaged over directions and for a mole of the formula as it's written. A relative one has the largest as 100, and is null where symmetry forbids the line. Brackets give the direction of the field that is absorbed. Only the main shares of the kinetic energy are given.", "Harmonic stretches of bonds to H lie several per cent above the real ones.", "The remaining notes are on the crystal's structure and ground state.", "r²SCAN can choose the wrong magnetic order, or give one to a crystal that really has none."], "caution": "The crystal's structure or ground state is in some doubt; see the notes after the results.", "structure": {"cell": {"a": 6.011, "b": 6.504, "c": 10.038, "beta": 124.08}, "sites": [["Ba", "4e", 0.2858, 0.0693, 0.7485], ["Cu", "2a", 0, 0, 0], ["O", "4e", 0.1389, 0.0266, 0.2279], ["O", "4e", 0.1905, 0.7383, 0.0388], ["O", "4e", 0.451, 0.2492, 0.0602], ["H", "4e", 0.2703, 0.5811, 0.7921], ["H", "4e", 0.2789, 0.7372, 0.9814], ["H", "4e", 0.3455, 0.1488, 0.4782]], "relaxed_in": "r²SCAN", "starting_structure": "a measured one from the Crystallography Open Database"}, "values": {"infrared_active_lines": 45, "strongest_line_cm-1": 3463, "its_intensity_km_per_mol": 2107, "total_intensity_km_per_mol": 8929, "highest_polar_longitudinal_frequency_cm-1": 3714, "lines": [{"frequency_cm-1": 70, "symmetry": "Bu (⊥ b)", "relative_intensity": 2, "raman_active": false, "kinetic_energy": "Ba 45%, Cu 28%, O 25%"}, {"frequency_cm-1": 73, "symmetry": "Bg", "relative_intensity": null, "raman_active": true, "kinetic_energy": "Ba 94%"}, {"frequency_cm-1": 74, "symmetry": "Ag", "relative_intensity": null, "raman_active": true, "kinetic_energy": "Ba 92%"}, {"frequency_cm-1": 77, "symmetry": "Au (∥ b)", "relative_intensity": 0, "raman_active": false, "kinetic_energy": "Ba 81%"}, {"frequency_cm-1": 86, "symmetry": "Au (∥ b)", "relative_intensity": 0, "raman_active": false, "kinetic_energy": "Ba 77%, Cu 16%"}, {"frequency_cm-1": 87, "symmetry": "Ag", "relative_intensity": null, "raman_active": true, "kinetic_energy": "Ba 95%"}, {"frequency_cm-1": 95, "symmetry": "Ag", "relative_intensity": null, "raman_active": true, "kinetic_energy": "Ba 95%"}, {"frequency_cm-1": 106, "symmetry": "Bg", "relative_intensity": null, "raman_active": true, "kinetic_energy": "Ba 96%"}, {"frequency_cm-1": 112, "symmetry": "Au (∥ b)", "relative_intensity": 0, "raman_active": false, "kinetic_energy": "Cu 52%, O 26%, Ba 20%"}, {"frequency_cm-1": 113, "symmetry": "Bu (⊥ b)", "relative_intensity": 7, "raman_active": false, "kinetic_energy": "Cu 45%, Ba 30%, O 23%"}, {"frequency_cm-1": 119, "symmetry": "Bg", "relative_intensity": null, "raman_active": true, "kinetic_energy": "Ba 91%"}, {"frequency_cm-1": 121, "symmetry": "Au (∥ b)", "relative_intensity": 0, "raman_active": false, "kinetic_energy": "Cu 47%, O 38%"}, {"frequency_cm-1": 125, "symmetry": "Bu (⊥ b)", "relative_intensity": 9, "raman_active": false, "kinetic_energy": "Ba 38%, Cu 35%, O 26%"}, {"frequency_cm-1": 134, "symmetry": "Au (∥ b)", "relative_intensity": 2, "raman_active": false, "kinetic_energy": "Cu 49%, O 25%, Ba 25%"}, {"frequency_cm-1": 142, "symmetry": "Bu (⊥ b)", "relative_intensity": 0, "raman_active": false, "kinetic_energy": "Ba 45%, Cu 35%, O 20%"}, {"frequency_cm-1": 146, "symmetry": "Ag", "relative_intensity": null, "raman_active": true, "kinetic_energy": "O 91%", "motion": "shifts OH groups"}, {"frequency_cm-1": 153, "symmetry": "Au (∥ b)", "relative_intensity": 6, "raman_active": false, "kinetic_energy": "O 76%", "motion": "shifts OH groups"}, {"frequency_cm-1": 157, "symmetry": "Bg", "relative_intensity": null, "raman_active": true, "kinetic_energy": "O 95%", "motion": "shifts OH groups"}, {"frequency_cm-1": 160, "symmetry": "Bu (⊥ b)", "relative_intensity": 13, "raman_active": false, "kinetic_energy": "O 69%, Cu 24%", "motion": "shifts OH groups"}, {"frequency_cm-1": 170, "symmetry": "Ag", "relative_intensity": null, "raman_active": true, "kinetic_energy": "O 97%", "motion": "shifts OH groups"}, {"frequency_cm-1": 184, "symmetry": "Bg", "relative_intensity": null, "raman_active": true, "kinetic_energy": "O 97%", "motion": "shifts OH groups"}, {"frequency_cm-1": 194, "symmetry": "Bu (⊥ b)", "relative_intensity": 7, "raman_active": false, "kinetic_energy": "O 92%", "motion": "shifts OH groups"}, {"frequency_cm-1": 198, "symmetry": "Au (∥ b)", "relative_intensity": 7, "raman_active": false, "kinetic_energy": "O 84%", "motion": "shifts OH groups"}, {"frequency_cm-1": 201, "symmetry": "Bg", "relative_intensity": null, "raman_active": true, "kinetic_energy": "O 96%", "motion": "shifts OH groups"}, {"frequency_cm-1": 215, "symmetry": "Ag", "relative_intensity": null, "raman_active": true, "kinetic_energy": "O 96%", "motion": "shifts OH groups"}, {"frequency_cm-1": 217, "symmetry": "Ag", "relative_intensity": null, "raman_active": true, "kinetic_energy": "O 93%", "motion": "shifts OH groups"}, {"frequency_cm-1": 220, "symmetry": "Bg", "relative_intensity": null, "raman_active": true, "kinetic_energy": "O 94%", "motion": "shifts OH groups"}, {"frequency_cm-1": 226, "symmetry": "Bu (⊥ b)", "relative_intensity": 8, "raman_active": false, "kinetic_energy": "O 89%", "motion": "shifts OH groups"}, {"frequency_cm-1": 230, "symmetry": "Au (∥ b)", "relative_intensity": 0, "raman_active": false, "kinetic_energy": "O 92%", "motion": "shifts OH groups"}, {"frequency_cm-1": 248, "symmetry": "Au (∥ b)", "relative_intensity": 5, "raman_active": false, "kinetic_energy": "O 80%", "motion": "shifts OH groups"}, {"frequency_cm-1": 252, "symmetry": "Bu (⊥ b)", "relative_intensity": 11, "raman_active": false, "kinetic_energy": "O 79%", "motion": "shifts OH groups"}, {"frequency_cm-1": 256, "symmetry": "Ag", "relative_intensity": null, "raman_active": true, "kinetic_energy": "O 93%", "motion": "shifts OH groups"}, {"frequency_cm-1": 268, "symmetry": "Bg", "relative_intensity": null, "raman_active": true, "kinetic_energy": "O 88%", "motion": "shifts OH groups"}, {"frequency_cm-1": 270, "symmetry": "Ag", "relative_intensity": null, "raman_active": true, "kinetic_energy": "O 91%", "motion": "shifts OH groups"}, {"frequency_cm-1": 282, "symmetry": "Bu (⊥ b)", "relative_intensity": 3, "raman_active": false, "kinetic_energy": "O 87%", "motion": "shifts OH groups"}, {"frequency_cm-1": 287, "symmetry": "Au (∥ b)", "relative_intensity": 3, "raman_active": false, "kinetic_energy": "O 89%", "motion": "shifts OH groups"}, {"frequency_cm-1": 299, "symmetry": "Bg", "relative_intensity": null, "raman_active": true, "kinetic_energy": "O 95%", "motion": "shifts OH groups"}, {"frequency_cm-1": 310, "symmetry": "Bu (⊥ b)", "relative_intensity": 0, "raman_active": false, "kinetic_energy": "O 82%", "motion": "shifts OH groups"}, {"frequency_cm-1": 315, "symmetry": "Ag", "relative_intensity": null, "raman_active": true, "kinetic_energy": "O 95%", "motion": "shifts OH groups"}, {"frequency_cm-1": 316, "symmetry": "Bg", "relative_intensity": null, "raman_active": true, "kinetic_energy": "O 89%", "motion": "shifts OH groups"}, {"frequency_cm-1": 320, "symmetry": "Au (∥ b)", "relative_intensity": 2, "raman_active": false, "kinetic_energy": "O 87%", "motion": "shifts OH groups"}, {"frequency_cm-1": 328, "symmetry": "Ag", "relative_intensity": null, "raman_active": true, "kinetic_energy": "O 93%", "motion": "shifts OH groups"}, {"frequency_cm-1": 328, "symmetry": "Au (∥ b)", "relative_intensity": 2, "raman_active": false, "kinetic_energy": "O 80%", "motion": "shifts OH groups"}, {"frequency_cm-1": 353, "symmetry": "Bu (⊥ b)", "relative_intensity": 2, "raman_active": false, "kinetic_energy": "O 83%", "motion": "shifts OH groups"}, {"frequency_cm-1": 371, "symmetry": "Bg", "relative_intensity": null, "raman_active": true, "kinetic_energy": "O 94%", "motion": "shifts OH groups"}, {"frequency_cm-1": 442, "symmetry": "Au (∥ b)", "relative_intensity": 5, "raman_active": false, "kinetic_energy": "O 67%, Cu 26%", "motion": "shifts OH groups"}, {"frequency_cm-1": 444, "symmetry": "Bu (⊥ b)", "relative_intensity": 2, "raman_active": false, "kinetic_energy": "O 72%, Cu 25%", "motion": "shifts OH groups"}, {"frequency_cm-1": 449, "symmetry": "Bu (⊥ b)", "relative_intensity": 13, "raman_active": false, "kinetic_energy": "O 69%, Cu 27%", "motion": "shifts OH groups"}, {"frequency_cm-1": 453, "symmetry": "Bg", "relative_intensity": null, "raman_active": true, "kinetic_energy": "O 94%", "motion": "shifts OH groups"}, {"frequency_cm-1": 455, "symmetry": "Au (∥ b)", "relative_intensity": 5, "raman_active": false, "kinetic_energy": "O 71%, Cu 25%", "motion": "shifts OH groups"}, {"frequency_cm-1": 457, "symmetry": "Ag", "relative_intensity": null, "raman_active": true, "kinetic_energy": "O 93%", "motion": "shifts OH groups"}, {"frequency_cm-1": 538, "symmetry": "Bu (⊥ b)", "relative_intensity": 17, "raman_active": false, "kinetic_energy": "H 94%", "motion": "turns OH groups"}, {"frequency_cm-1": 548, "symmetry": "Au (∥ b)", "relative_intensity": 2, "raman_active": false, "kinetic_energy": "H 89%", "motion": "turns OH groups"}, {"frequency_cm-1": 585, "symmetry": "Ag", "relative_intensity": null, "raman_active": true, "kinetic_energy": "H 91%", "motion": "turns OH groups"}, {"frequency_cm-1": 597, "symmetry": "Bg", "relative_intensity": null, "raman_active": true, "kinetic_energy": "H 91%", "motion": "turns OH groups"}, {"frequency_cm-1": 705, "symmetry": "Bu (⊥ b)", "relative_intensity": 13, "raman_active": false, "kinetic_energy": "H 98%", "motion": "turns OH groups"}, {"frequency_cm-1": 719, "symmetry": "Au (∥ b)", "relative_intensity": 2, "raman_active": false, "kinetic_energy": "H 98%", "motion": "turns OH groups"}, {"frequency_cm-1": 729, "symmetry": "Bg", "relative_intensity": null, "raman_active": true, "kinetic_energy": "H 98%", "motion": "turns OH groups"}, {"frequency_cm-1": 729, "symmetry": "Ag", "relative_intensity": null, "raman_active": true, "kinetic_energy": "H 98%", "motion": "turns OH groups"}, {"frequency_cm-1": 855, "symmetry": "Ag", "relative_intensity": null, "raman_active": true, "kinetic_energy": "H 97%", "motion": "turns OH groups"}, {"frequency_cm-1": 869, "symmetry": "Bg", "relative_intensity": null, "raman_active": true, "kinetic_energy": "H 97%", "motion": "turns OH groups"}, {"frequency_cm-1": 875, "symmetry": "Bu (⊥ b)", "relative_intensity": 10, "raman_active": false, "kinetic_energy": "H 96%", "motion": "turns OH groups"}, {"frequency_cm-1": 879, "symmetry": "Au (∥ b)", "relative_intensity": 9, "raman_active": false, "kinetic_energy": "H 96%", "motion": "turns OH groups"}, {"frequency_cm-1": 911, "symmetry": "Bg", "relative_intensity": null, "raman_active": true, "kinetic_energy": "H 96%", "motion": "turns OH groups"}, {"frequency_cm-1": 912, "symmetry": "Au (∥ b)", "relative_intensity": 2, "raman_active": false, "kinetic_energy": "H 97%", "motion": "turns OH groups"}, {"frequency_cm-1": 928, "symmetry": "Bu (⊥ b)", "relative_intensity": 16, "raman_active": false, "kinetic_energy": "H 97%", "motion": "turns OH groups"}, {"frequency_cm-1": 937, "symmetry": "Ag", "relative_intensity": null, "raman_active": true, "kinetic_energy": "H 96%", "motion": "turns OH groups"}, {"frequency_cm-1": 979, "symmetry": "Ag", "relative_intensity": null, "raman_active": true, "kinetic_energy": "H 96%", "motion": "turns OH groups"}, {"frequency_cm-1": 987, "symmetry": "Bu (⊥ b)", "relative_intensity": 1, "raman_active": false, "kinetic_energy": "H 95%", "motion": "turns OH groups"}, {"frequency_cm-1": 991, "symmetry": "Au (∥ b)", "relative_intensity": 1, "raman_active": false, "kinetic_energy": "H 94%", "motion": "turns OH groups"}, {"frequency_cm-1": 992, "symmetry": "Bg", "relative_intensity": null, "raman_active": true, "kinetic_energy": "H 96%", "motion": "turns OH groups"}, {"frequency_cm-1": 1035, "symmetry": "Bu (⊥ b)", "relative_intensity": 10, "raman_active": false, "kinetic_energy": "H 96%", "motion": "turns OH groups"}, {"frequency_cm-1": 1049, "symmetry": "Au (∥ b)", "relative_intensity": 1, "raman_active": false, "kinetic_energy": "H 96%", "motion": "turns OH groups"}, {"frequency_cm-1": 1055, "symmetry": "Ag", "relative_intensity": null, "raman_active": true, "kinetic_energy": "H 97%", "motion": "turns OH groups"}, {"frequency_cm-1": 1068, "symmetry": "Bg", "relative_intensity": null, "raman_active": true, "kinetic_energy": "H 95%", "motion": "turns OH groups"}, {"frequency_cm-1": 3406, "symmetry": "Ag", "relative_intensity": null, "raman_active": true, "kinetic_energy": "H 94%", "motion": "stretches O–H"}, {"frequency_cm-1": 3408, "symmetry": "Bu (⊥ b)", "relative_intensity": 61, "raman_active": false, "kinetic_energy": "H 94%", "motion": "stretches O–H"}, {"frequency_cm-1": 3409, "symmetry": "Au (∥ b)", "relative_intensity": 38, "raman_active": false, "kinetic_energy": "H 94%", "motion": "stretches O–H"}, {"frequency_cm-1": 3418, "symmetry": "Bg", "relative_intensity": null, "raman_active": true, "kinetic_energy": "H 94%", "motion": "stretches O–H"}, {"frequency_cm-1": 3462, "symmetry": "Ag", "relative_intensity": null, "raman_active": true, "kinetic_energy": "H 94%", "motion": "stretches O–H"}, {"frequency_cm-1": 3463, "symmetry": "Bu (⊥ b)", "relative_intensity": 100, "raman_active": false, "kinetic_energy": "H 94%", "motion": "stretches O–H"}, {"frequency_cm-1": 3465, "symmetry": "Au (∥ b)", "relative_intensity": 4, "raman_active": false, "kinetic_energy": "H 94%", "motion": "stretches O–H"}, {"frequency_cm-1": 3465, "symmetry": "Bg", "relative_intensity": null, "raman_active": true, "kinetic_energy": "H 94%", "motion": "stretches O–H"}, {"frequency_cm-1": 3707, "symmetry": "Ag", "relative_intensity": null, "raman_active": true, "kinetic_energy": "H 94%", "motion": "stretches O–H"}, {"frequency_cm-1": 3708, "symmetry": "Bg", "relative_intensity": null, "raman_active": true, "kinetic_energy": "H 94%", "motion": "stretches O–H"}, {"frequency_cm-1": 3709, "symmetry": "Au (∥ b)", "relative_intensity": 7, "raman_active": false, "kinetic_energy": "H 94%", "motion": "stretches O–H"}, {"frequency_cm-1": 3709, "symmetry": "Bu (⊥ b)", "relative_intensity": 15, "raman_active": false, "kinetic_energy": "H 94%", "motion": "stretches O–H"}]}, "ground_state": {"method": "r²SCAN", "program": "dft", "energy_above_hull_meV_per_atom": 0, "magnetic_order": "antiferromagnetic", "kind_of_order_is_decided_in_this_method": false}, "notes_on_the_results": {"notes": ["The Born charges, as means over directions and each element's atoms, are 2.66 for Ba, 1.63 for Cu, −1.63 for O and 0.47 for H. A line's dipole needn't follow from the mean Born charges, since their principal values run from 1.03 to 1.98 for Cu, from −1.97 to −1.31 for O and from 0.15 to 1.06 for H.", "The remaining notes are on the crystal's structure and ground state.", "The magnetic order is undecided, since the lowest states are too close to rank with confidence.", "The gap depends on the order: in r²SCAN and on the same k-points, another state, with a net moment of 1.0 μB per formula unit, has a gap that is 0.12 eV narrower.", "Without a U, the gap in r²SCAN of a compound with moments on an open d shell can be several times too narrow."]}, "run_times": {"this_property": ["r²SCAN finite-difference Γ-point phonons with their ground state (30 atoms, 48 k-points, spin-polarised): 11 min on 16 vCPUs (AMD EPYC).", "r²SCAN single point with Berry-phase polarisation, 46 runs (30 atoms, 100 k-points, spin-polarised): 12 to 81 s each on 16 vCPUs, summing to 27 min.", "HSE06 single point (30 atoms, 18 k-points, spin-polarised): 25 s on 16 vCPUs (AMD EPYC).", "HSE06 DFPT permittivity and Born charges with their ground state (30 atoms, 18 k-points, further k-points of its own for the field's response, spin-polarised): 7.0 min on 32 vCPUs (Intel Xeon).", "Together these used 14 vCPU-hours."]}}